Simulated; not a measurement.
{"material": "amorphous Si₀.₆Lu₀.₄O₁.₈ on 4H-SiC", "family": "amorphous insulators on GaN and silicon carbide", "design": {"channel": "4H-SiC", "host": "Si", "guest": "Lu", "share": 0.4, "nitrogen": 0}, "what": "one cell of amorphous Si₀.₆Lu₀.₄O₁.₈", "formula": "Lu16O72Si24", "method": "Quenched from the melt with the learned potential PET-MAD, which also gave the vibrations, and relaxed with its cell in r²SCAN (our DFT code). The gap with vibrations is from one snapshot, so its difference from the gap at rest is noisy. A gap is at Γ. It passes over one filled level for every 20 anions, and up to as many empty ones that are spread over fewer than ten atoms. The optical permittivity is from r²SCAN in VASP.", "check_against_measurements": {"summary": "Barriers for holes were compared with 18 photoemission values from three groups, mostly of simple oxides on GaN. A change of insulator within one group's values was 0.63 eV off, against 1.03 eV for predicting no change, but among the metal oxides alone it was hardly better than predicting no change. Barriers for electrons failed the same check (1.6 eV off, no better than no change), and oxynitrides, the interface's own dipole and the other properties are unchecked.", "properties": {"barrier for holes": {"bar": "missed, with an error in a change of 0.63 eV, where 0.5 was allowed and predicting no change gives 1.03", "least_change_taken_as_resolved": "0.65 eV"}}, "failed": {"barrier for electrons": "an error in a change of 1.63 eV, against a bar of 0.50 and 1.60 for predicting no change"}}, "caveats": ["The hybrid's gaps of these glasses can miss those of real films by about 2 eV either way. Silica's is 9.9 eV against a measured 8.9 (Afanas'ev and Stesmans, 2000), and MgO's barriers on GaN are 2.3 eV for holes and 0.1 for electrons, against a measured 1.2 and 2.8 (Supardan and colleagues, 2019)."], "caution": "Some of these results are doubtful; see the notes after them.", "quench_ps": 13.8, "partly_crystallised": false, "density_g_cm3": 4.783, "optical_permittivity_zz": 2.657, "gap_ev": {"r2scan": 4.541, "hse06": 5.724, "dielectric_dependent_pbe0": 7.719, "dielectric_dependent_pbe0_with_vibrations": 7.511}, "cations": {"Lu": {"anions_around": 6.062, "median_bond_angstrom": 2.255}, "Si": {"anions_around": 4.0, "median_bond_angstrom": 1.627}}, "largest_force_left_ev_angstrom": 0.027, "structure_from_learned_potential": {"lattice_angstrom": [[11.628, 0.0, 0.0], [0.0, 11.628, 0.0], [0.0, 0.0, 11.628]], "sites_fractional": [["O", 0.4964, 0.8773, 0.1726], ["Lu", 0.3358, 0.9341, 0.525], ["Lu", 0.8116, 0.4392, 0.3402], ["Lu", 0.9129, 0.2698, 0.5177], ["Si", 0.6152, 0.165, 0.9277], ["O", 0.2604, 0.6649, 0.1555], ["O", 0.8146, 0.9772, 0.8282], ["O", 0.1988, 0.8285, 0.4791], ["Si", 0.0006, 0.5694, 0.0934], ["O", 0.2396, 0.9377, 0.6997], ["O", 0.1208, 0.8461, 0.876], ["Si", 0.1966, 0.1872, 0.5708], ["Lu", 0.2834, 0.4815, 0.9358], ["O", 0.517, 0.8305, 0.5961], ["O", 0.1501, 0.3546, 0.2784], ["O", 0.2547, 0.1867, 0.7028], ["O", 0.4748, 0.9536, 0.3952], ["O", 0.9578, 0.9507, 0.24], ["O", 0.1981, 0.3723, 0.8261], ["Lu", 0.3549, 0.0357, 0.8083], ["Si", 0.3481, 0.6405, 0.2641], ["Si", 0.2302, 0.6341, 0.6811], ["Lu", 0.6743, 0.8649, 0.7387], ["Lu", 0.5014, 0.8747, 0.9978], ["O", 0.7285, 0.2329, 0.8831], ["O", 0.8562, 0.2364, 0.6999], ["Si", 0.0901, 0.2691, 0.184], ["O", 0.9704, 0.5279, 0.2209], ["O", 0.8933, 0.5811, 0.0], ["Lu", 0.9544, 0.0842, 0.7497], ["O", 0.8264, 0.7802, 0.2998], ["Si", 0.4606, 0.7722, 0.7071], ["O", 0.0234, 0.0397, 0.0377], ["O", 0.7307, 0.3132, 0.2184], ["O", 0.7628, 0.809, 0.5947], ["O", 0.0581, 0.1714, 0.5892], ["Si", 0.883, 0.9007, 0.3447], ["O", 0.2179, 0.6053, 0.8177], ["Si", 0.5541, 0.1166, 0.6659], ["O", 0.6081, 0.7887, 0.3513], ["Si", 0.6282, 0.3605, 0.5809], ["O", 0.5271, 0.4467, 0.5501], ["Si", 0.9196, 0.0086, 0.119], ["Si", 0.5556, 0.5953, 0.8719], ["O", 0.5364, 0.1387, 0.8083], ["O", 0.3476, 0.9681, 0.9754], ["O", 0.3406, 0.7202, 0.6707], ["O", 0.436, 0.0534, 0.6357], ["Si", 0.3016, 0.2528, 0.052], ["Si", 0.8427, 0.2284, 0.2194], ["O", 0.3696, 0.3715, 0.0615], ["O", 0.9013, 0.6438, 0.7891], ["O", 0.5566, 0.6847, 0.7604], ["O", 0.8559, 0.4208, 0.8412], ["O", 0.8358, 0.9154, 0.0551], ["Si", 0.8305, 0.5538, 0.8756], ["O", 0.0062, 0.9121, 0.688], ["O", 0.4223, 0.3265, 0.3266], ["O", 0.7884, 0.9829, 0.3976], ["O", 0.7377, 0.3578, 0.4943], ["O", 0.0449, 0.7109, 0.0905], ["O", 0.0824, 0.1605, 0.8406], ["O", 0.4661, 0.5953, 0.2075], ["O", 0.8272, 0.1111, 0.1479], ["O", 0.3354, 0.1599, 0.1481], ["O", 0.8784, 0.2194, 0.3525], ["O", 0.1188, 0.73, 0.6868], ["Lu", 0.6487, 0.9213, 0.4865], ["Si", 0.1286, 0.8663, 0.7396], ["Si", 0.4856, 0.8489, 0.3039], ["O", 0.6585, 0.0264, 0.6451], ["O", 0.7202, 0.5876, 0.3564], ["O", 0.9549, 0.2939, 0.1591], ["O", 0.3814, 0.7592, 0.3318], ["O", 0.0294, 0.6597, 0.4915], ["O", 0.6075, 0.4779, 0.0906], ["Lu", 0.5359, 0.3334, 0.1684], ["Si", 0.5701, 0.6054, 0.1136], ["Si", 0.1509, 0.7528, 0.1753], ["Si", 0.1937, 0.238, 0.8229], ["O", 0.9774, 0.8625, 0.4435], ["O", 0.5737, 0.2292, 0.5904], ["O", 0.1274, 0.1431, 0.2316], ["O", 0.6466, 0.0327, 0.9729], ["O", 0.5465, 0.2224, 0.0273], ["O", 0.236, 0.5391, 0.5853], ["O", 0.6778, 0.8295, 0.9197], ["O", 0.4534, 0.5073, 0.862], ["O", 0.1625, 0.2811, 0.0618], ["O", 0.2365, 0.3034, 0.5019], ["Lu", 0.2782, 0.2131, 0.3296], ["Lu", 0.0948, 0.5149, 0.3704], ["Lu", 0.9279, 0.7477, 0.6195], ["Si", 0.0866, 0.7725, 0.4298], ["O", 0.6788, 0.3811, 0.7117], ["O", 0.2901, 0.5518, 0.3519], ["O", 0.2947, 0.191, 0.9198], ["O", 0.1043, 0.7151, 0.3025], ["O", 0.523, 0.6716, 0.9938], ["O", 0.468, 0.8748, 0.8035], ["Lu", 0.3666, 0.4346, 0.4757], ["Lu", 0.0645, 0.6753, 0.8912], ["O", 0.1916, 0.8801, 0.1716], ["O", 0.961, 0.4265, 0.4499], ["Lu", 0.1982, 0.0285, 0.0824], ["Si", 0.7547, 0.9412, 0.9488], ["Si", 0.7097, 0.707, 0.2927], ["Si", 0.7795, 0.3183, 0.7837], ["O", 0.6934, 0.5702, 0.8801], ["O", 0.6701, 0.6905, 0.1598], ["O", 0.1059, 0.5251, 0.013], ["O", 0.2516, 0.092, 0.4821]]}, "structure_after_r2scan": {"lattice_angstrom": [[11.317, -0.092, 0.161], [-0.092, 12.15, -0.116], [0.161, -0.116, 11.684]], "sites_fractional": [["O", 0.5021, 0.8659, 0.1749], ["Lu", 0.3386, 0.942, 0.5286], ["Lu", 0.8061, 0.4329, 0.3285], ["Lu", 0.9115, 0.2796, 0.516], ["Si", 0.6196, 0.1806, 0.9286], ["O", 0.2738, 0.6675, 0.1497], ["O", 0.8064, 0.9861, 0.8252], ["O", 0.2075, 0.8282, 0.4794], ["Si", 0.0089, 0.5725, 0.0885], ["O", 0.2423, 0.9372, 0.7009], ["O", 0.1284, 0.8392, 0.8752], ["Si", 0.1977, 0.1833, 0.5761], ["Lu", 0.2825, 0.4751, 0.9184], ["O", 0.5163, 0.8378, 0.6063], ["O", 0.1483, 0.3528, 0.297], ["O", 0.2457, 0.1733, 0.7098], ["O", 0.4809, 0.9361, 0.3969], ["O", 0.9681, 0.9369, 0.2269], ["O", 0.1928, 0.3574, 0.8256], ["Lu", 0.3549, 0.035, 0.8161], ["Si", 0.3538, 0.6332, 0.259], ["Si", 0.2246, 0.6319, 0.6688], ["Lu", 0.6644, 0.8851, 0.7441], ["Lu", 0.4713, 0.8515, 0.0037], ["O", 0.7231, 0.2621, 0.8811], ["O", 0.8506, 0.2448, 0.6944], ["Si", 0.0805, 0.2717, 0.2057], ["O", 0.9775, 0.5293, 0.2135], ["O", 0.9016, 0.5821, 0.9935], ["Lu", 0.9431, 0.0865, 0.7301], ["O", 0.8425, 0.7665, 0.2925], ["Si", 0.4564, 0.7697, 0.7094], ["O", 0.0387, 0.04, 0.0409], ["O", 0.7134, 0.2912, 0.2301], ["O", 0.7627, 0.8177, 0.6071], ["O", 0.0537, 0.1702, 0.5856], ["Si", 0.8924, 0.8877, 0.3331], ["O", 0.2095, 0.5917, 0.8004], ["Si", 0.563, 0.1183, 0.6671], ["O", 0.6187, 0.7787, 0.3492], ["Si", 0.6247, 0.361, 0.5826], ["O", 0.5159, 0.4361, 0.5546], ["Si", 0.9274, 0.0068, 0.1179], ["Si", 0.5587, 0.5995, 0.8652], ["O", 0.5497, 0.1276, 0.8121], ["O", 0.3517, 0.9794, 0.9858], ["O", 0.348, 0.7014, 0.662], ["O", 0.4407, 0.0554, 0.6428], ["Si", 0.2836, 0.259, 0.0534], ["Si", 0.8292, 0.2129, 0.2421], ["O", 0.3553, 0.3734, 0.0503], ["O", 0.9082, 0.6465, 0.7866], ["O", 0.5602, 0.696, 0.7665], ["O", 0.8651, 0.4307, 0.8287], ["O", 0.8383, 0.9266, 0.0451], ["Si", 0.8381, 0.5562, 0.8695], ["O", 0.0055, 0.9089, 0.6937], ["O", 0.4179, 0.332, 0.3254], ["O", 0.7903, 0.9633, 0.3823], ["O", 0.733, 0.3622, 0.4893], ["O", 0.0539, 0.7084, 0.0898], ["O", 0.0545, 0.1652, 0.8373], ["O", 0.473, 0.5821, 0.2034], ["O", 0.8405, 0.1049, 0.1626], ["O", 0.3287, 0.1773, 0.1503], ["O", 0.8559, 0.1964, 0.3743], ["O", 0.1225, 0.7337, 0.684], ["Lu", 0.6549, 0.9117, 0.4867], ["Si", 0.1299, 0.8644, 0.7411], ["Si", 0.4936, 0.8347, 0.3049], ["O", 0.6675, 0.0318, 0.6342], ["O", 0.7262, 0.5826, 0.3474], ["O", 0.9397, 0.2981, 0.1996], ["O", 0.3901, 0.7437, 0.3309], ["O", 0.027, 0.6684, 0.4882], ["O", 0.622, 0.472, 0.0891], ["Lu", 0.5285, 0.3358, 0.1631], ["Si", 0.581, 0.5946, 0.109], ["Si", 0.162, 0.7516, 0.1726], ["Si", 0.178, 0.2288, 0.8269], ["O", 0.9862, 0.8641, 0.4343], ["O", 0.5791, 0.2321, 0.6031], ["O", 0.1179, 0.1497, 0.2465], ["O", 0.6799, 0.079, 0.991], ["O", 0.5306, 0.2342, 0.0167], ["O", 0.2185, 0.5435, 0.5678], ["O", 0.6469, 0.8749, 0.9311], ["O", 0.4563, 0.5129, 0.8473], ["O", 0.1429, 0.2859, 0.0778], ["O", 0.2424, 0.297, 0.5154], ["Lu", 0.2762, 0.217, 0.3363], ["Lu", 0.0913, 0.5239, 0.3696], ["Lu", 0.9267, 0.7493, 0.6253], ["Si", 0.093, 0.7745, 0.4278], ["O", 0.6812, 0.3949, 0.7067], ["O", 0.2881, 0.5475, 0.3417], ["O", 0.2707, 0.1842, 0.9283], ["O", 0.1151, 0.7174, 0.3008], ["O", 0.5277, 0.6595, 0.9948], ["O", 0.4415, 0.8637, 0.8102], ["Lu", 0.3585, 0.4354, 0.4724], ["Lu", 0.0703, 0.6764, 0.8887], ["O", 0.2075, 0.8733, 0.1646], ["O", 0.9542, 0.428, 0.4378], ["Lu", 0.2069, 0.0303, 0.1021], ["Si", 0.7484, 0.9685, 0.9537], ["Si", 0.7201, 0.6977, 0.2867], ["Si", 0.7801, 0.3323, 0.7775], ["O", 0.6985, 0.5748, 0.8745], ["O", 0.6807, 0.6806, 0.1546], ["O", 0.1174, 0.5312, 0.0066], ["O", 0.2563, 0.0935, 0.4851]]}, "notes_on_the_results": {"known_limit": "Against 12 measured cases on GaN and SiC, ten of this method's conduction edges were within about 0.8 eV, as often high as low. MgO's was about 3 eV too low, and that of an oxide of Al and Ti 1.5 eV too high. So a change in the barrier for electrons between insulators was no better than predicting none. "}, "run_times": ["r²SCAN and HSE06 on the channel's crystal in our DFT code (8 atoms): 8 s on 16 vCPUs (Intel Xeon).", "melt, quench and vibrations of the glass with PET-MAD, 6 runs (112 atoms): 2,171 to 2,714 s each on 4 vCPUs (AMD EPYC).", "r²SCAN relaxation of the glass in our DFT code, 6 runs (112 atoms): 118 to 541 s each on 16 vCPUs (AMD EPYC, Intel Xeon).", "levels of the glass in our DFT code, once with HSE06 and twice with dielectric-dependent PBE0, 6 runs (112 atoms): 405 to 1,145 s each on 16 vCPUs (AMD EPYC, Intel Xeon).", "melt and quench of the insulator on the channel with PET-MAD, 10 runs (278 atoms): 935 to 1,699 s each on 16 vCPUs (AMD EPYC, Intel Xeon).", "r²SCAN relaxation of the stack in our DFT code, 10 runs (374 atoms): 175 to 424 s each on 16 vCPUs (AMD EPYC, Intel Xeon)."]}